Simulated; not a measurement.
{"formula": "Sc2RhAg", "space_group": "P4/mmm", "property": "optical response and colour of a metal", "method": {"name": "r²SCAN", "program": "dft", "known_error": "In our tests on 21 metals, its reflectance near 633 nm missed the measured one by 4 percentage points in the median, but by 19 to 28 in copper, TiN and AuAl₂, and in an earlier test by 38 in VN."}, "notes": ["The spectrum is that of independent particles, without local fields or spin–orbit coupling. The free electrons' damping isn't calculated, but taken as 0.1 eV. The transitions between bands are smeared by 0.1 eV, and their lifetimes, which would smooth peaks and dips, are left out.", "A reflectance is a flat surface's at normal incidence, and the colour is that of its mirror reflection in daylight. They and ε are means over polarisations. The film is free-standing and has that mean ε, and the sunlight is AM1.5G. The sphere is far smaller than the wavelength, and a value for a range is a mean over photon energy. The dip is the lowest clear local minimum from 390 to 750 nm, and its place is only rough.", "r²SCAN puts the filled d bands of Ag too high, so any transitions from them begin too low, in a true metal by some tenths of an eV.", "The lowest plasmon is taken as the first energy at which ε₁ rises through zero with an ε₂ under 2, or under 5 if that zero is sharp. The strongest peak of energy loss can lie far higher. Over 8 eV ε₁ often grazes zero, so the plasmon can be many eV wide, and another zero could have counted. Its energy hasn't been tested against measurement."], "caution": "The crystal's structure or ground state is in some doubt; see the notes after the results.", "structure": {"cell": {"a": 4.715, "c": 3.255}, "sites": [["Sc", "2e", 0, 0.5, 0.5], ["Rh", "1a", 0, 0, 0], ["Ag", "1c", 0.5, 0.5, 0]], "relaxed_in": "r²SCAN", "starting_structure": "a calculated one from the Alexandria database"}, "values": {"unscreened_plasma_energy_of_free_electrons_eV": 5.57, "least_unscreened_plasma_energy_over_polarisations_eV": 4.79, "polarisation_of_plasmon_and_onset": "across c", "lowest_plasmon_eV": 12.0, "interband_onset_eV": null, "reflectance_percent": {"450 nm": 35, "550 nm": 33, "633 nm": 48, "650 nm": 51}, "permittivity_at_633_nm": {"ε1": -2.9, "ε2": 7.1}, "dip_in_reflectance": {"wavelength_nm": 530, "reflectance_percent": 33}, "interband_ε2": {"0.5 eV": 44, "0.75 eV": 33, "1 eV": 21, "1.25 eV": 14, "1.5 eV": 9.4, "2 eV": 6.5, "3 eV": 9.7, "5 eV": 7.8}, "plasmonic_quality_−ε1/ε2_at_633_nm": 0.41, "colour_CIELAB": {"L*": 67, "a*": 10, "b*": 1, "C*": 10}, "sunlight_absorbed_by_an_opaque_piece_percent": 41, "daylight_through_a_10_nm_film_percent": 50, "width_of_hyperbolic_range_eV": 0.0, "absorption_of_a_small_sphere_in_water_um2_per_um3": {"400 to 700 nm": 23, "700 to 1350 nm": 7.7}, "mean_interband_ε2_from_800_to_2500_nm": 23}, "ground_state": {"method": "r²SCAN", "program": "dft", "energy_above_hull_meV_per_atom": 58, "magnetic_order": "none"}, "notes_on_the_results": {"notes": ["The free electrons' plasma energy is 5.57 eV (5.9 across c and 4.8 along c). The plasmon is given for light polarised across c, where the crystal conducts best. That polarisation's ε₁ first rises through zero at 2.19 eV, but with an ε₂ of 6.3 that is too damped to count as a plasmon. The lowest zero that is sharp, or has little loss, is the plasmon at 12.00 eV.", "Up to 8 eV, the mean ε₂ of the transitions between bands has local peaks of 12 at 3.7 eV and 6.4 at 7.4 eV. For light polarised across c, the ε₂ of the transitions between bands is already over 1 at 0.3 eV, the lowest energy that is looked at, so no onset is given. A clear window, in which it stays under 1 just above the plasmon, is looked for only where the plasmon lies under 5 eV.", "At 633 nm, by axis, ε is −4.0 + 7.1i across c and −0.74 + 7.2i along c. Depending on the polarisation, it reflects 52% across c and 39% along c, a contrast of 13 points.", "Between 0.5 and 5 eV, a small sphere of it in water absorbs with its most prominent peak at 2.04 eV, where its cross-section for each volume is 29 μm² per μm³ and ε is −2.7 + 6.5i for the polarisation that absorbs most. By 5 eV that cross-section has risen further, to 67. The sphere's plasmon needs ε₁ near −3.5 and a small ε₂.", "From 3.62 eV to 4.19 eV, ε₁ is negative for one polarisation and positive for another, and that is the widest of several such stretches. But to count as hyperbolic it has to be larger in size than ε₂ in both, and no such range is 0.05 eV wide. Within that stretch it comes nearest at 3.88 eV, where ε is 2.9 + 13i across c and −2.4 + 11i along c.", "The remaining notes are on the crystal's structure and ground state.", "Another structure of this formula, one from Alexandria in space group P4/mmm too but with its atoms arranged differently, lies 46 meV per atom below the crystal."]}, "run_times": {"this_property": ["r²SCAN single point with independent-particle optics (4 atoms, 784 k-points, 392-point k-mesh for the optics, 67 bands, k·p interpolation between the k-points): 23 s on 4 vCPUs (Intel Xeon)."]}}